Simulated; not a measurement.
{"formula": "Rb3Lu(PO4)2", "space_group": "P-3m1", "property": "spin–orbit splittings at the band edges", "method": {"name": "r²SCAN with spin–orbit coupling", "program": "dft", "known_error": "In our tests on 11 semiconductors with no atom heavier than tellurium, r²SCAN's split-off energies were typically 5% under the measured ones (in Carrier and Wei, arXiv:cond-mat/0403409), while its gaps are usually too narrow, and its spin splittings have had only one test against measurement (Sakano et al., arXiv:1205.3005)."}, "notes": ["The bands, and so the gap, were made self-consistent with spin–orbit coupling, with no atom moved.", "The crystal has an inversion, which with time reversal keeps every level twofold, so no band's spins are split.", "r²SCAN puts lutetium's filled 4f level too high, so it may form the valence top here or mix into it, where a real crystal's doesn't.", "The remaining notes are on the crystal's structure and ground state.", "The gap in r²SCAN is typically 20 to 30% too narrow, by our tests."], "structure": {"cell": {"a": 5.644, "c": 8.08}, "sites": [["Rb", "1a", 0, 0, 0], ["Rb", "2d", "1/3", "2/3", 0.2467], ["Lu", "1b", 0, 0, 0.5], ["P", "2d", "1/3", "2/3", 0.7221], ["O", "2d", "1/3", "2/3", 0.9097], ["O", "6i", 0.1841, 0.8159, 0.6563]], "relaxed_in": "r²SCAN", "starting_structure": "a calculated one from the Materials Project"}, "values": {"r²SCAN_gap_without_the_coupling_eV": 5.55, "r²SCAN_gap_with_the_coupling_eV": 5.52, "valence_top_at": "K", "conduction_bottom_at": "Γ", "valence_spin_splitting_meV": 0, "valence_spin_splitting_coefficient_α_eV_Å": 0, "conduction_spin_splitting_meV": 0, "conduction_spin_splitting_coefficient_α_eV_Å": 0}, "ground_state": {"method": "r²SCAN", "program": "dft", "energy_above_hull_meV_per_atom": 0, "magnetic_order": "none"}, "notes_on_the_results": {"notes": ["Without the coupling, the valence edge at K has three levels within 231 meV. With it, the second pair of levels there lies 226 meV lower than the first, and the third 249 meV lower. The closest fit to one threefold level has a split-off energy of 34 meV. That doesn't count as a value, since unrelated levels can fit so small an energy by chance.", "Without the coupling, the conduction edge isn't a threefold level that lies clear of the other bands, so it gets no split-off energy."]}, "run_times": {"this_property": ["r²SCAN+SOC single point with band energies (14 atoms, 48 k-points, with a search for the band edges over many further k-points): 8 s on 16 vCPUs (AMD EPYC)."]}}